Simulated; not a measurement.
{"material": "amorphous SiO₂/largely crystalline HfO₂ with an oxide layer of 75% Sc and 25% Ti", "family": "dipole layers between amorphous silica and largely crystalline hafnia", "design": {"dopant": "Ti", "codopant": "Sc", "share": 75}, "added_cations_1e14_per_cm2": {"Sc": 5.44, "Ti": 1.81}, "method": "Learned potentials made this structure. NEP89 quenched the two films, and PET-MAD relaxed them, and then, with every mass set to 25 u, melted the middle of the stack at 5000 K, held it at 3200 K for 4.5 ps, cooled it to 1400 K in 9 ps and then to 100 K, and relaxed it. r²SCAN at 500 eV (PAW, Γ point, dipole correction) then relaxed it for up to 12 steps, towards 0.12 eV/Å. Atoms tagged 0 stayed where the potentials put them, and those tagged 2 moved as one body. The undoped stacks' and crystalline oxides' values were calculated beforehand in the DFT code, with the same PAW files. A threshold shift is the vacuum step of a blank, which is the same stack with a layer of HfO₂, less this stack's.", "check_against_measurements": "This method missed its check: for six elements, differences between mean shifts were 0.32 V off, where 0.25 was allowed and predicting no change gives 0.44. That supports a large change's direction, and not its size. The other quantities are unchecked. Measured with Sc alone, in other stacks: −0.05 V for a whole film of its oxide, with fixed charge taken out (Adachi et al., ECS Transactions 11(4), 157, 2007). Measured with Ti alone, in other stacks: about +0.25 V for 1 nm of its oxide (Maeng et al., Applied Physics Letters 96, 082905, 2010).", "limits": "There is no silicon channel, gate metal or fixed charge, and the layer was put at the interface by hand. The potentials have no explicit long-range electrostatics. PET-MAD's energies favour large dipoles more than r²SCAN's do, so it probably exaggerates differences between layers. The slab's free faces can set its gap. The melt's height is fixed by an assumed volume for each oxide, which the added thickness mostly repeats.", "note": "This is one small glass. Its step scatters from glass to glass by 0.6 to 1.2 V, depending on the layer, so only the mean of many is a prediction. A state's shares are as the DFT code divides it among the atoms, and another division would give other shares.", "zero_of_the_shifts": "The blank only adds HfO₂ to HfO₂, which should shift nothing, yet its vacuum step lies 0.26 ± 0.05 V from that of the stack with no layer, for an unknown cause. So the zero of these shifts is unsure by about that much, and those from the blank were mostly more negative than the measured ones. This layer's mean shift is negative from the blank and positive from the stack with no layer, so the calculation doesn't show which way it moves a threshold.", "threshold_shift_of_all_cells_V": {"mean": -0.134, "standard_error": 0.06, "cells": 128, "mean_from_the_stack_with_no_layer": 0.131}, "r2SCAN": {"vacuum_step_hafnia_less_silica_eV": -2.183, "slab_gap_eV": 3.084, "highest_filled_state_shares": {"Si": 0.04, "O": 0.95, "Hf": 0.0, "Sc": 0.01, "Ti": 0.0}, "lowest_empty_state_shares": {"Si": 0.0, "O": 0.2, "Hf": 0.04, "Sc": 0.01, "Ti": 0.75}, "threshold_shift_V": 0.787, "largest_force_left_eV_per_angstrom": 0.05, "dopants": {"Sc": {"effective_coordination_number": 4.64, "oxygen_bond_angstrom": 2.076, "share_of_its_oxygens_on_Si": 0.35, "share_of_its_oxygens_on_Hf": 0.57}, "Ti": {"effective_coordination_number": 4.62, "oxygen_bond_angstrom": 1.92, "share_of_its_oxygens_on_Si": 0.1, "share_of_its_oxygens_on_Hf": 0.7}}, "Si_O_Si_bridges": 42, "oxygens_on_one_Si": 12, "O_O_bonds": 0}, "structure_from_the_learned_potentials": {"cell_angstrom": [10.5, 10.5, 28.0], "elements": "Si O O Si O O O O O O O O O O Si O O O O Si O Si O Si O O O Si O O Si O Si Si O O O O O Si O O Si Si Si Si Si O O O O O O Si Si O O O Si Si Si Si O O O O O O Si Si O O O O Hf O O Hf Hf O O Hf O O O O O Hf Hf O O Hf Hf O O Hf O O O O O Hf O O O Hf Hf Hf O O Hf O O O Hf O O O O O O O O Hf O Hf Hf Hf Hf O O O O O O O O Hf Hf Hf Hf O O O Sc Sc O O O O O O Sc O Sc Ti O O O Sc Sc Ti O O O", "tags": "100111110011010010000000101011011001100100010100000110010011110011111001221221222221111112221121211121212221121212221122112211212111221212221111111111111111111111111", "positions_angstrom": [[6.024, 4.435, 9.346], [6.033, 1.217, 6.078], [3.886, 8.082, 8.394], [4.658, 3.543, 11.974], [0.735, 1.618, 11.356], [1.453, 6.539, 11.393], [10.455, 10.11, 9.898], [6.7, 2.929, 9.028], [4.447, 2.524, 7.804], [1.002, 2.716, 5.041], [3.334, 2.584, 12.06], [8.556, 1.312, 10.406], [8.086, 0.843, 7.763], [1.03, 7.917, 9.194], [3.244, 1.565, 8.334], [6.092, 9.52, 7.61], [1.371, 4.037, 11.242], [9.304, 9.105, 7.812], [6.905, 5.936, 5.806], [1.547, 9.244, 5.644], [5.449, 5.414, 8.056], [9.769, 4.477, 8.273], [0.288, 3.91, 7.173], [2.596, 6.413, 5.768], [6.912, 0.15, 14.648], [10.462, 9.365, 5.365], [9.017, 7.858, 10.183], [6.982, 0.121, 6.78], [5.942, 7.551, 11.812], [4.823, 4.149, 10.458], [2.14, 1.703, 5.656], [9.616, 5.503, 12.083], [4.952, 8.813, 11.504], [4.805, 9.402, 8.581], [7.857, 9.764, 5.712], [9.202, 3.084, 8.786], [3.392, 8.352, 11.431], [8.753, 5.523, 7.583], [1.642, 5.239, 5.17], [2.005, 2.573, 11.094], [5.622, 3.816, 5.905], [9.032, 7.354, 5.749], [8.516, 5.862, 6.019], [9.955, 0.671, 10.988], [4.952, 2.414, 6.254], [0.1, 9.69, 13.509], [9.152, 8.893, 6.177], [4.192, 6.049, 5.748], [2.104, 0.169, 5.104], [2.278, 7.878, 5.062], [9.487, 4.816, 5.158], [2.672, 2.074, 9.718], [1.148, 8.678, 12.818], [5.515, 5.344, 6.421], [2.284, 7.912, 8.145], [5.329, 9.518, 10.102], [2.138, 6.531, 7.322], [2.01, 1.713, 7.292], [10.052, 8.679, 9.239], [2.241, 7.588, 12.324], [0.43, 5.345, 11.074], [8.059, 1.995, 8.988], [3.814, 0.082, 8.172], [1.738, 9.137, 7.248], [10.401, 5.27, 9.54], [9.685, 10.484, 12.426], [7.144, 5.326, 10.083], [4.516, 4.645, 13.212], [5.558, 9.852, 14.264], [0.465, 4.179, 5.583], [3.65, 2.209, 5.306], [5.078, 9.909, 12.718], [7.243, 10.026, 22.893], [1.995, 3.015, 22.91], [7.447, 8.343, 18.802], [1.996, 10.019, 22.898], [4.439, 6.512, 22.959], [4.767, 6.531, 17.402], [5.868, 3.015, 21.419], [9.683, 3.019, 22.956], [7.243, 3.022, 22.886], [0.623, 10.02, 21.426], [9.684, 6.522, 22.95], [9.183, 6.529, 15.728], [5.83, 3.067, 15.472], [0.873, 6.465, 19.277], [3.667, 1.255, 17.214], [4.913, 3.09, 17.497], [7.491, 4.814, 18.817], [1.995, 6.522, 22.909], [4.439, 3.01, 22.954], [0.625, 3.021, 21.435], [2.268, 4.749, 18.804], [6.151, 3.009, 19.21], [10.008, 4.77, 21.141], [4.766, 9.93, 17.549], [2.031, 8.267, 20.947], [0.909, 10.038, 19.23], [6.1, 9.99, 19.217], [1.082, 1.286, 17.151], [7.28, 8.269, 20.942], [10.072, 3.037, 17.741], [10.006, 8.271, 21.135], [9.428, 8.867, 14.282], [2.034, 4.772, 20.954], [8.538, 8.27, 22.524], [3.287, 1.262, 22.532], [7.545, 1.253, 18.874], [8.481, 8.942, 16.994], [7.281, 4.777, 20.937], [2.322, 1.264, 18.868], [4.438, 10.012, 22.957], [0.905, 2.966, 19.277], [9.684, 10.02, 22.949], [8.534, 1.27, 22.52], [7.278, 1.27, 20.935], [0.538, 8.09, 17.395], [0.77, 4.802, 17.389], [10.007, 1.273, 21.136], [4.752, 1.263, 21.135], [8.686, 10.082, 19.131], [6.073, 8.21, 17.243], [4.757, 4.766, 21.144], [3.287, 8.262, 22.532], [3.406, 10.019, 19.047], [8.019, 8.112, 15.32], [8.535, 4.77, 22.524], [2.122, 8.204, 18.78], [5.869, 10.016, 21.424], [3.448, 3.006, 19.032], [6.228, 1.226, 17.291], [8.832, 4.531, 17.286], [2.031, 1.275, 20.947], [4.755, 8.264, 21.141], [6.082, 2.913, 12.488], [7.245, 6.521, 22.903], [0.883, 4.944, 14.511], [0.626, 6.52, 21.432], [5.874, 6.516, 21.429], [3.29, 4.763, 22.537], [2.475, 1.036, 15.487], [3.505, 8.322, 17.24], [4.314, 10.275, 15.264], [3.378, 6.462, 18.924], [9.532, 5.076, 14.176], [7.425, 1.742, 15.627], [6.029, 4.848, 17.461], [8.901, 1.414, 17.099], [8.252, 3.323, 14.43], [2.728, 2.789, 14.928], [0.956, 0.132, 14.526], [6.098, 8.304, 14.5], [7.885, 6.636, 11.216], [3.458, 4.584, 17.066], [5.119, 6.63, 13.639], [10.136, 6.364, 17.496], [8.696, 2.95, 19.202], [3.045, 6.855, 13.513], [7.116, 5.704, 13.68], [2.838, 4.837, 14.833], [10.092, 10.044, 17.66], [6.554, 3.932, 13.965], [8.712, 6.648, 18.662], [4.564, 6.152, 15.469], [6.217, 6.589, 19.281]]}, "structure_after_r2SCAN": {"cell_angstrom": [10.5, 10.5, 28.0], "elements": "Si O O Si O O O O O O O O O O Si O O O O Si O Si O Si O O O Si O O Si O Si Si O O O O O Si O O Si Si Si Si Si O O O O O O Si Si O O O Si Si Si Si O O O O O O Si Si O O O O Hf O O Hf Hf O O Hf O O O O O Hf Hf O O Hf Hf O O Hf O O O O O Hf O O O Hf Hf Hf O O Hf O O O Hf O O O O O O O O Hf O Hf Hf Hf Hf O O O O O O O O Hf Hf Hf Hf O O O Sc Sc O O O O O O Sc O Sc Ti O O O Sc Sc Ti O O O", "tags": "100111110011010010000000101011011001100100010100000110010011110011111001221221222221111112221121211121212221121212221122112211212111221212221111111111111111111111111", "positions_angstrom": [[6.026, 4.413, 9.314], [6.033, 1.217, 6.078], [3.886, 8.082, 8.394], [4.664, 3.455, 11.884], [0.71, 1.606, 11.371], [1.517, 6.502, 11.314], [10.455, 10.114, 9.881], [6.703, 2.916, 8.993], [4.447, 2.524, 7.804], [1.002, 2.716, 5.041], [3.338, 2.511, 12.024], [8.543, 1.305, 10.405], [8.086, 0.843, 7.763], [1.035, 7.923, 9.196], [3.244, 1.565, 8.334], [6.092, 9.52, 7.61], [1.391, 4.01, 11.229], [9.304, 9.105, 7.812], [6.905, 5.936, 5.806], [1.547, 9.244, 5.644], [5.449, 5.414, 8.056], [9.769, 4.477, 8.273], [0.288, 3.91, 7.173], [2.596, 6.413, 5.768], [7.023, -0.006, 14.547], [10.462, 9.365, 5.365], [9.035, 7.849, 10.18], [6.982, 0.121, 6.78], [5.985, 7.506, 11.722], [4.802, 4.105, 10.394], [2.14, 1.703, 5.656], [9.665, 5.487, 12.033], [5.006, 8.773, 11.435], [4.805, 9.402, 8.581], [7.857, 9.764, 5.712], [9.208, 3.092, 8.815], [3.452, 8.308, 11.364], [8.753, 5.523, 7.583], [1.642, 5.239, 5.17], [1.988, 2.535, 11.081], [5.622, 3.816, 5.905], [9.032, 7.354, 5.749], [8.516, 5.862, 6.019], [9.94, 0.658, 10.972], [4.952, 2.414, 6.254], [0.131, 9.607, 13.421], [9.152, 8.893, 6.177], [4.192, 6.049, 5.748], [2.104, 0.169, 5.104], [2.278, 7.878, 5.062], [9.487, 4.816, 5.158], [2.646, 2.038, 9.711], [1.208, 8.652, 12.702], [5.515, 5.344, 6.421], [2.284, 7.912, 8.145], [5.374, 9.536, 10.075], [2.138, 6.531, 7.322], [2.01, 1.713, 7.292], [10.057, 8.679, 9.228], [2.298, 7.546, 12.242], [0.473, 5.325, 11.028], [8.066, 1.991, 8.979], [3.814, 0.082, 8.172], [1.738, 9.137, 7.248], [10.437, 5.274, 9.508], [9.684, 10.444, 12.402], [7.148, 5.272, 10.085], [4.553, 4.55, 13.119], [5.647, 9.741, 14.157], [0.465, 4.179, 5.583], [3.65, 2.209, 5.306], [5.14, 9.875, 12.635], [7.335, 9.893, 22.704], [2.087, 2.882, 22.721], [7.552, 8.219, 18.621], [2.088, 9.887, 22.709], [4.531, 6.379, 22.77], [4.863, 6.406, 17.25], [5.96, 2.882, 21.23], [9.775, 2.886, 22.767], [7.335, 2.889, 22.697], [0.715, 9.887, 21.238], [9.776, 6.389, 22.761], [9.24, 6.41, 15.586], [5.907, 2.941, 15.304], [0.954, 6.34, 19.096], [3.754, 1.138, 17.061], [4.994, 2.963, 17.328], [7.585, 4.678, 18.626], [2.087, 6.389, 22.72], [4.531, 2.877, 22.765], [0.717, 2.888, 21.246], [2.351, 4.625, 18.624], [6.243, 2.877, 19.027], [10.1, 4.637, 20.952], [4.857, 9.808, 17.378], [2.124, 8.135, 20.758], [1.001, 9.91, 19.04], [6.2, 9.858, 19.029], [1.172, 1.185, 16.989], [7.372, 8.136, 20.753], [10.158, 2.908, 17.561], [10.098, 8.138, 20.946], [9.49, 8.713, 14.16], [2.126, 4.639, 20.765], [8.63, 8.137, 22.335], [3.379, 1.13, 22.343], [7.643, 1.122, 18.689], [8.59, 8.801, 16.842], [7.373, 4.645, 20.748], [2.412, 1.147, 18.693], [4.53, 9.879, 22.768], [0.993, 2.844, 19.096], [9.776, 9.887, 22.76], [8.626, 1.137, 22.332], [7.37, 1.138, 20.746], [0.648, 7.962, 17.209], [0.848, 4.689, 17.213], [10.099, 1.14, 20.948], [4.844, 1.13, 20.946], [8.789, 9.96, 18.96], [6.189, 8.078, 17.052], [4.849, 4.633, 20.955], [3.379, 8.129, 22.343], [3.499, 9.896, 18.874], [8.06, 7.981, 15.184], [8.627, 4.637, 22.335], [2.219, 8.082, 18.597], [5.961, 9.883, 21.235], [3.539, 2.888, 18.87], [6.318, 1.11, 17.117], [8.905, 4.38, 17.087], [2.123, 1.142, 20.758], [4.847, 8.131, 20.952], [6.096, 2.81, 12.351], [7.337, 6.388, 22.714], [0.947, 4.822, 14.387], [0.718, 6.388, 21.243], [5.966, 6.383, 21.24], [3.382, 4.63, 22.348], [2.552, 0.935, 15.344], [3.609, 8.191, 17.081], [4.413, 10.163, 15.16], [3.462, 6.333, 18.763], [9.594, 4.959, 14.063], [7.515, 1.632, 15.46], [6.123, 4.712, 17.284], [8.993, 1.281, 16.921], [8.308, 3.208, 14.264], [2.806, 2.687, 14.82], [0.979, 0.023, 14.467], [6.145, 8.185, 14.359], [7.921, 6.597, 11.185], [3.544, 4.466, 16.909], [5.157, 6.534, 13.496], [10.227, 6.25, 17.32], [8.794, 2.822, 19.023], [3.083, 6.789, 13.429], [7.159, 5.61, 13.54], [2.897, 4.748, 14.698], [10.186, 9.922, 17.468], [6.616, 3.825, 13.809], [8.799, 6.508, 18.489], [4.65, 6.041, 15.329], [6.307, 6.462, 19.093]]}, "run_times": ["melt and quench of 2 cells with the learned potential PET-MAD, 64 runs (165 atoms): 2,443 to 5,454 s each on 4 vCPUs (AMD EPYC, Intel Xeon).", "r²SCAN relaxation, 128 runs (165 atoms): 82 to 1,142 s each on 16 vCPUs (AMD EPYC, Intel Xeon).", "HSE06 single point, 4 runs (165 atoms): 401 to 666 s each on 16 vCPUs (AMD EPYC)."]}